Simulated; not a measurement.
{"material": "amorphous Sn₆₆Ga₁₈In₁₆ oxide", "family": "amorphous oxide semiconductors", "design": {"base": "Sn", "second": "Ga", "second_percent": 18, "third": "In", "third_percent": 16, "fourth": null, "fourth_percent": 0}, "nominal_atomic_percent": {"Ga": 6.36, "In": 5.65, "O": 64.66, "Sn": 23.32}, "method": "One cell of this glass, which learned potentials quenched from the melt and DFT then relaxed. One cell's values scatter about the glass's. Springs kept the hot anions from pairing. So fast a quench leaves more disorder than a real glass has, and the composition may really crystallise or unmix. VASP then calculated the cells in r²SCAN+rVV10 at one k-point, without spin. A cell counts as relaxed if no force is over 0.15 eV/Å. A learned potential proposes how the ions follow a strain or a field, and directions in which it slides are pinned. That can leave one cell's modulus a fifth too high. The moduli are Voigt's averages, an upper bound. Neighbours are counted within 1.32 times the cation's usual distance to its three nearest anions, and their means are over the cations. The mean bond length averages each kind of bond's median. The formation energy is from the elements' crystals and molecules, whose runs had their own cutoff and k-meshes, with no correction. The electrons' responses are plain r²SCAN's. The spectrum is of independent electrons on a finer mesh, with the empty bands raised by HSE06's shift. Tauc's line is fitted where α is 30,000 to 200,000 per cm, and no gap is given where it ends well below the cells' lowest transitions. The index is at 633 nm, from ε∞ in a finite field, with that spectrum's dispersion.", "check_against_measurements": {"summary": "Against measurements on dense films and bulk glasses of oxides and oxynitrides, this method's mean error, and its root-mean-square error in a change, were: density 1% low and 5% (45 cases); Young's modulus 18% low and 21% (29 cases); index 1% high and 3% (34 cases); dielectric constant κ 3% low and 37% (76 cases); Tauc gap 13% low and 23% (31 cases, and 1 with no value). Over amorphous materials of all sorts, they were 1% high and 2% for 50 bond lengths, and 1% high and 13% for 53 coordination numbers. No formation energy or thermal conductivity was compared.", "properties": {"density": {"bar": "met", "least_change_taken_as_resolved": "12%"}, "Young's modulus": {"bar": "missed, with an error in a change of 21% (23% among films), against a bar of 11% and 64% for predicting no change", "least_change_taken_as_resolved": "26%"}, "refractive index": {"bar": "missed, with an error in a change of 4.1% among films, against a bar of 3.5% and 19% for predicting no change", "least_change_taken_as_resolved": "7%"}, "dielectric constant κ": {"bar": "missed, with an error in a change of 37% (45% among films), against a bar of 15% and 90% for predicting no change", "least_change_taken_as_resolved": "57%"}, "mean bond length": {"bar": "missed, with an error in a change of 2.7% among films, against a bar of 2% and 22% for predicting no change", "least_change_taken_as_resolved": "4%"}, "mean coordination number": {"bar": "missed, with an error in a change of 13% (15% among films), against a bar of 10% and 69% for predicting no change", "least_change_taken_as_resolved": "17%"}}}, "atoms_in_the_cell": {"Ga": 7, "In": 5, "O": 64, "Sn": 23}, "density_g_per_cm3": 6.251, "youngs_modulus_gpa": 100.483, "mean_coordination": 5.429, "mean_bond_length_angstrom": 2.041, "formation_energy_ev_per_atom": -1.778, "bulk_modulus_gpa": 107.422, "shear_modulus_gpa": 37.379, "failures": [], "structure_from_the_learned_potential": {"cubic_cell_side_angstrom": 10.867, "positions_angstrom": {"Ga": [[5.181, 8.53, 2.885], [7.052, 2.952, 7.76], [0.881, 4.025, 3.19], [5.645, 9.901, 9.434], [1.492, 0.885, 3.506], [9.844, 5.199, 1.047], [5.495, 3.649, 10.774]], "In": [[5.555, 7.35, 7.724], [2.711, 9.591, 5.131], [5.714, 4.886, 5.513], [10.279, 0.384, 5.866], [1.992, 3.259, 0.27]], "O": [[10.231, 2.472, 6.044], [3.224, 0.694, 4.718], [5.322, 9.551, 7.587], [3.756, 3.762, 10.02], [6.371, 1.331, 7.034], [5.707, 10.771, 4.987], [3.637, 1.966, 1.28], [6.156, 5.351, 0.064], [1.612, 6.491, 7.931], [1.022, 6.429, 10.739], [5.952, 6.946, 5.737], [9.259, 1.887, 0.519], [3.748, 8.245, 4.018], [6.84, 8.705, 3.674], [5.506, 3.729, 1.83], [8.311, 4.287, 1.63], [1.902, 10.85, 1.939], [8.352, 0.036, 5.167], [1.405, 7.695, 5.585], [6.413, 0.149, 10.675], [9.361, 8.42, 3.85], [3.369, 8.745, 0.965], [10.2, 4.663, 7.47], [4.995, 6.751, 2.294], [3.905, 10.72, 9.916], [0.771, 1.062, 7.729], [2.782, 4.627, 2.129], [0.823, 10.452, 4.614], [9.939, 3.777, 3.756], [7.33, 1.861, 3.128], [2.037, 3.911, 6.812], [7.157, 5.556, 3.977], [2.534, 9.681, 7.217], [7.9, 8.523, 6.699], [9.743, 10.795, 9.946], [8.644, 8.303, 10.427], [7.563, 3.928, 6.232], [5.828, 8.073, 9.73], [7.452, 7.132, 1.343], [3.704, 5.396, 4.658], [10.198, 7.512, 8.36], [2.011, 2.658, 3.612], [4.021, 5.779, 7.361], [0.289, 3.91, 1.423], [0.865, 3.873, 9.423], [6.6, 2.737, 9.637], [4.952, 2.974, 4.587], [3.513, 1.658, 7.711], [9.974, 6.643, 2.147], [5.283, 3.531, 7.125], [1.382, 9.28, 9.53], [9.25, 5.508, 10.22], [1.419, 1.274, 10.459], [1.097, 5.442, 4.374], [10.631, 1.294, 2.608], [8.384, 10.319, 1.929], [5.253, 10.282, 2.282], [8.79, 2.273, 8.449], [7.704, 10.476, 8.464], [10.788, 9.242, 1.171], [1.546, 7.452, 2.57], [7.103, 6.064, 8.289], [9.486, 6.275, 5.288], [10.401, 9.682, 7.191]], "Sn": [[3.722, 10.772, 1.065], [3.924, 3.087, 2.919], [10.803, 0.392, 0.762], [0.038, 5.771, 9.08], [2.297, 0.245, 8.744], [1.527, 8.213, 0.519], [7.391, 6.714, 10.108], [3.186, 6.453, 3.045], [2.331, 5.781, 6.138], [4.659, 1.482, 5.939], [9.207, 9.216, 8.749], [7.777, 7.42, 4.992], [3.57, 3.775, 8.047], [6.95, 10.303, 6.561], [7.134, 10.788, 3.434], [7.99, 1.126, 9.985], [10.736, 2.777, 8.011], [1.036, 8.4, 7.624], [8.943, 8.44, 1.706], [0.02, 7.144, 3.971], [6.639, 5.435, 2.065], [8.99, 2.546, 2.403], [9.376, 4.291, 5.629]]}}, "structure_relaxed_by_dft": {"cubic_cell_side_angstrom": 10.856, "positions_angstrom": {"Ga": [[5.186, 8.519, 2.873], [7.054, 2.968, 7.754], [0.894, 4.033, 3.185], [5.645, 9.9, 9.42], [1.491, 0.869, 3.495], [9.854, 5.213, 1.034], [5.483, 3.643, 10.774]], "In": [[5.528, 7.335, 7.719], [2.722, 9.582, 5.138], [5.727, 4.876, 5.491], [10.268, 0.378, 5.837], [1.979, 3.24, 0.261]], "O": [[10.22, 2.465, 6.018], [3.218, 0.698, 4.718], [5.304, 9.545, 7.564], [3.744, 3.761, 10.019], [6.364, 1.34, 7.028], [5.697, 10.764, 4.977], [3.629, 1.961, 1.279], [6.149, 5.346, 0.065], [1.593, 6.483, 7.93], [0.97, 6.414, 10.747], [5.952, 6.935, 5.734], [9.252, 1.89, 0.509], [3.755, 8.236, 4.021], [6.847, 8.698, 3.67], [5.495, 3.725, 1.842], [8.311, 4.287, 1.625], [1.913, 10.822, 1.923], [8.338, 0.036, 5.158], [1.408, 7.695, 5.587], [6.41, 0.153, 10.68], [9.361, 8.436, 3.857], [3.384, 8.716, 0.962], [10.193, 4.664, 7.444], [5.003, 6.728, 2.296], [3.904, 10.713, 9.904], [0.783, 1.059, 7.706], [2.77, 4.628, 2.143], [0.827, 10.41, 4.602], [9.932, 3.777, 3.744], [7.335, 1.867, 3.12], [2.028, 3.893, 6.807], [7.174, 5.56, 3.973], [2.535, 9.665, 7.22], [7.894, 8.528, 6.703], [9.726, 10.774, 9.93], [8.628, 8.296, 10.409], [7.561, 3.919, 6.206], [5.818, 8.066, 9.719], [7.446, 7.131, 1.347], [3.698, 5.387, 4.669], [10.174, 7.502, 8.337], [2.009, 2.651, 3.615], [3.985, 5.791, 7.377], [0.292, 3.899, 1.414], [0.858, 3.867, 9.411], [6.593, 2.736, 9.628], [4.953, 2.964, 4.583], [3.509, 1.66, 7.71], [9.962, 6.638, 2.173], [5.276, 3.548, 7.117], [1.385, 9.257, 9.531], [9.221, 5.505, 10.2], [1.41, 1.26, 10.44], [1.077, 5.435, 4.404], [10.626, 1.281, 2.601], [8.383, 10.318, 1.922], [5.249, 10.288, 2.292], [8.794, 2.277, 8.438], [7.681, 10.475, 8.457], [10.778, 9.223, 1.171], [1.548, 7.434, 2.575], [7.072, 6.034, 8.28], [9.48, 6.281, 5.289], [10.393, 9.685, 7.182]], "Sn": [[3.732, 10.755, 1.059], [3.913, 3.079, 2.92], [10.787, 0.38, 0.751], [0.016, 5.76, 9.06], [2.295, 0.242, 8.735], [1.532, 8.193, 0.524], [7.373, 6.707, 10.093], [3.197, 6.45, 3.054], [2.313, 5.768, 6.141], [4.652, 1.483, 5.939], [9.18, 9.204, 8.724], [7.777, 7.422, 4.994], [3.567, 3.777, 8.046], [6.934, 10.303, 6.553], [7.128, 10.785, 3.427], [7.981, 1.133, 9.972], [10.738, 2.773, 7.98], [1.028, 8.394, 7.622], [8.932, 8.435, 1.708], [0.025, 7.158, 3.98], [6.648, 5.426, 2.065], [8.997, 2.55, 2.39], [9.373, 4.292, 5.609]]}}, "run_times": ["melt and quench on the learned potential PET-MAD-S 1.6 (with VASP's single points, to correct its pressure), 6 runs (99 to 102 atoms): 2,520 to 3,753 s each on 16 vCPUs (AMD EPYC, Intel Xeon).", "r²SCAN+rVV10 relaxation in VASP, 6 runs (99 to 102 atoms): 628 to 6,785 s each on 16 vCPUs (AMD EPYC, Intel Xeon).", "r²SCAN response to a field in VASP, 4 runs (99 to 102 atoms): 1,432 to 3,401 s each on 16 vCPUs (AMD EPYC, Intel Xeon).", "r²SCAN+rVV10 force constants in VASP, 4 runs (99 to 102 atoms): 1,232 to 1,704 s each on 16 vCPUs (Intel Xeon).", "r²SCAN+rVV10 elastic constants in VASP, 6 runs (99 to 102 atoms): 2,107 to 3,283 s each on 16 vCPUs (AMD EPYC, Intel Xeon).", "HSE06 levels in VASP, 4 runs (99 to 102 atoms): 211 to 454 s each on 16 vCPUs (AMD EPYC, Intel Xeon).", "r²SCAN optical spectrum in VASP, 4 runs (99 to 102 atoms): 1,180 to 2,696 s each on 16 vCPUs (AMD EPYC, Intel Xeon)."]}